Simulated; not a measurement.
{"formula": "Tl4Ce3ScS8", "space_group": "R-3m", "property": "refractive index and optical absorption", "method": {"name": "r²SCAN+rVV10 by independent particles, moved to HSE06's gap, without excitons, local fields, phonons or spin–orbit coupling", "program": "dft", "known_error": "We have no test on magnets, and in our tests on 54 other crystals with direct gaps over 1.2 eV, it missed the refractive index measured below the gap by 3% on average."}, "notes": ["Spin–orbit coupling, which is left out, splits a partly filled f shell, and may change the gap and this spectrum markedly.", "The onsets share the error of HSE06's gap. We have no test on such magnets, and in our tests on 44 magnetic insulators of 3d metals HSE06 missed the measured gap by 0.7 eV on average.", "Coordinates of k are in the reciprocal axes of the conventional cell.", "The remaining notes are on the crystal's structure and ground state.", "r²SCAN leaves the 4f electron of trivalent Ce at the Fermi level, which can make an insulator a metal. A partly filled 4f shell has several states in r²SCAN, and a calculation can end in one that is up to 0.1 eV per atom above the lowest.", "Beside the open 4f shell of trivalent Ce, Eu or Yb, the gap in r²SCAN+rVV10 usually opens at the 4f levels, and was 4 to 8 times too narrow in our tests on five oxides.", "r²SCAN+rVV10 can choose the wrong magnetic order, or give one to a crystal that really has none."], "caution": "Some of these results are doubtful; see the notes after them.", "values": {"refractive_index_at_long_wavelengths": 2.48, "electronic_permittivity": 6.15, "refractive_index_at_589_nm": 2.72, "refractive_index_at_589_nm_by_polarisation": {"across c": 2.73, "along c": 2.69}, "birefringence_at_long_wavelengths": 0.025, "birefringence_at_589_nm": 0.032, "abbe_number": null, "onset_of_direct_absorption_at_1_per_μm_eV": 2.1, "onset_above_band_gap_eV": 0.05, "onset_of_direct_absorption_at_10_per_μm_eV": 4.25, "direct_absorption_at_589_nm_per_μm": 1.1, "efficiency_of_an_ideal_solar_cell_0.5_μm_thick_by_direct_absorption_percent": 17.7}, "structure": {"cell": {"a": 8.179, "c": 22.206}, "sites": [["Tl", "3a", 0, 0, 0], ["Tl", "9e", 0.5, 0, 0], ["Ce", "9d", 0.5, 0, 0.5], ["Sc", "3b", 0, 0, 0.5], ["S", "6c", 0, 0, 0.2366], ["S", "18h", 0.1563, 0.8437, 0.5664]], "relaxed_in": "r²SCAN+rVV10", "starting_structure": "a calculated one from the Alexandria database"}, "ground_state": {"method": "r²SCAN+rVV10", "program": "dft", "energy_above_hull_meV_per_atom": 24, "magnetic_order": "ferromagnetic", "kind_of_order_is_decided_in_this_method": false}, "notes_on_the_results": {"notes": ["Every transition is moved up by 1.41 eV, which makes the least direct gap 2.05 eV, as in HSE06. That is also its band gap, to within 0.02 eV. The calculated cell is nearly 4 copies of a smaller one, whose bands it folds together, so the least direct gap here may be an indirect gap of that smaller cell.", "The transition across r²SCAN+rVV10's least direct gap, at the zone-boundary point k = (0, 0, 1.5) in this cell's folded zone, is weak: its Kane energy 2|p|²/m is 0.03 eV, as a mean over polarisations (0.05 across c and 0.00 along c). That is summed over the 2 transitions within about 0.03 eV of the lowest. The first transition at that point whose mean Kane energy is 1 eV or more lies 1.78 eV higher.", "Some polarisation reaches 1 per μm at 2.08 eV, and at 2.19 eV all of them do, a spread of 0.11 eV. By axis, it is first reached at 2.08 eV across c and 2.19 eV along c.", "Up to 9 eV, the mean ε₂, smoothed by 0.1 eV, has peaks of 0.84 at 2.3 eV and 12 at 5.7 eV.", "Light of 589 nm lies above the direct gap, so the index there is the real part of a complex one, which we haven't tested and which can change fast with the wavelength. The mean index doesn't rise from 656 nm to 486, where it is 2.62 and 2.61, so it has no Abbe number.", "Sunlight (AM1.5G) offers 13.7 mA/cm² above the band gap of 2.04 eV, of which a film 500 nm thick on a mirror, with no reflection at its front, absorbs 11.1. With only the radiative loss of a perfect absorber with that gap, a film's efficiency would be 17.7%. That is as uncertain as the absorption near the edge.", "The shift exceeds the gap that it corrects, so the strength of the absorption near the edge is uncertain. Where that absorption is strong, the index is uncertain too, even at long wavelengths. In a magnet one shift for all transitions is crude, and those within an ion's own shell, which colour many such crystals, are missing. With Tl, spin–orbit coupling could lower the edge by anything from almost nothing to about 1.2 eV, and no value from this spectrum is corrected for that. If p, d or f levels of Tl form a band edge, spin–orbit coupling mixes them, which can brighten a weak or forbidden transition, though not one that parity forbids, and can shrink the spread between polarisations. r²SCAN+rVV10 misplaces the f levels of Ce, so the transitions from or to them are unreliable.", "The remaining notes are on the crystal's structure and ground state.", "The magnetic order is undecided, since the lowest states are too close to rank with confidence."]}, "run_times": {"this_property": ["HSE06 single point with band energies (16 atoms, 16 k-points, bands at 2 k-points, spin-polarised): 6.9 min on 16 vCPUs (Intel Xeon).", "r²SCAN+rVV10 single point with independent-particle optics, 2 runs (16 atoms, 98 k-points, spin-polarised): 64 s (1 k-point for the optics, 66 empty bands) and 6.6 min (118 empty bands, k·p interpolation between the k-points) on 16 vCPUs (Intel Xeon).", "Together these used 3.9 vCPU-hours."]}}